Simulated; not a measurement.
{"formula": "Li2MnCl5", "space_group": "Cm", "property": "magnetocrystalline anisotropy and orbital moments", "method": {"name": "r²SCAN with spin–orbit coupling, in the projected form, by second variation", "program": "dft", "known_error": "Our tests hardly cover such a crystal, and so don't give its error. r²SCAN has no unique form for spins that can tilt. On 60 random magnets with small cells, in the DFT code but with older PAW data and coarser k-meshes, the spin–orbit part in its multicollinear form, which we trust less, differed from the projected form's by a median of 21%, and had the other sign for 6. In the projected form, second variation came within 10% of self-consistent runs for 56 of the 58 of those that had both."}, "notes": ["These values belong to the calculated collinear order, which may well not be the real one, and another order would have others.", "None of the insulators with first-row d³ or high-spin d⁵ ions that we set against measurement had a measured anisotropy over 0.3 meV per magnetic atom. Where the calculated one was larger, PBE and r²SCAN have differed by as much as a factor of two or three.", "The anisotropy is for 0 K, and includes the dipolar energy. We haven't tested the orbital moments against measurements.", "An element's sites are numbered as they come in the structure.", "The remaining notes are on the crystal's structure and ground state.", "In our tests on five chlorides and bromides, the gap in r²SCAN with a U was up to 1.5 eV too narrow.", "r²SCAN+U can choose the wrong magnetic order, or give one to a crystal that really has none."], "caution": "Some of these results are doubtful; see the notes after them.", "values": {"anisotropy_constant_MJ_per_m3": 0.31, "anisotropy_energy_meV_per_magnetic_atom": 0.37, "easy_axis": "[0.07 0 1]", "hard_axis": "b", "direction_is_clear_of_the_known_error": null, "orbital_moments_μB": {"spins along [0.07 0 1]": {"Mn": -0.006}, "spins along [1 0 0.87]": {"Mn": 0.006}}}, "structure": {"cell": {"a": 9.877, "b": 8.153, "c": 5.766, "beta": 126.32}, "sites": [["Li", "4b", 0, 0.211, 0], ["Mn", "2a", 0.2028, 0, 0.811], ["Cl", "2a", 0.1703, 0, 0.3502], ["Cl", "2a", 0.4914, 0, 0.1092], ["Cl", "2a", 0.9226, 0, 0.6204], ["Cl", "4b", 0.2083, 0.2776, 0.8702]], "relaxed_in": "r²SCAN+U (U = 1.7 eV on Mn)", "starting_structure": "a calculated one from the Alexandria database"}, "ground_state": {"method": "r²SCAN+U", "program": "dft", "energy_above_hull_meV_per_atom": 37, "magnetic_order": "antiferromagnetic"}, "notes_on_the_results": {"notes": ["In the calculated order, spins are opposed in all of the Mn–Mn pairs at 5.77 Å and in all at 6.37 Å. The real crystal's pattern can be another.", "These values may be far off, even in sign, since it is an insulator whose Mn has 4 of one spin's d orbitals, and none of the other's, over 80% full.", "Spin–orbit coupling is added to the collinear state by second variation. In r²SCAN the spin moments within atomic spheres are Mn ±3.61, Cl1 ±0.06 μB. This calculation leaves out the U, so its moments and gap differ from the ground state's. Without spin–orbit coupling, and on a rough k-mesh, the gap is about 1.4 eV.", "The easiest direction comes out as [0.07 0 1]. Spins along [1 0 0.87] cost 0.367 meV per magnetic atom more, and along b, the hardest, 0.381. The barrier between the first two is K = 0.315 MJ/m³.", "In meV per magnetic atom, the energy along [1 0 0.87] less that along [0.07 0 1] is made of +0.375 from spin–orbit coupling in second variation and −0.008 from the dipolar fields between the atoms (without a sample's shape). Half the change in each element's spin–orbit energy is Li +0.000, Mn +0.448, Cl −0.071. That splits what two elements cause together equally between them, and would add up to the first part if second order were exact.", "Orbital moments are means over a site's atoms, projected on orthogonalised (Löwdin) atomic orbitals, in second variation, and positive where parallel to the atom's spin.", "The dipolar part is summed over the spin density of the run without spin–orbit coupling. It leaves out each atom's field on itself, taking an atom to be all the points that lie nearest to it. With touching spheres as the atoms, it would be +0.001 meV per magnetic atom, in place of −0.008.", "In its projected form, r²SCAN sees the spin density only along the direction that is being tested, so a tilt of the spins away from that direction has no exchange field.", "The finest k-mesh has 240 points, with a smearing of 0.05 eV. The directions are compared by their free energies at that smearing. The PAW data and the cutoff, of 528 eV, are the defaults of the DFT code."]}, "run_times": {"this_property": ["r²SCAN single point (16 atoms, 30 k-points, spin-polarised): 23 s on 4 vCPUs (Intel Xeon).", "NumPy and SciPy, dipolar sum over the spin density: 11 s on 4 vCPUs (Intel Xeon).", "r²SCAN single point with force-theorem magnetic anisotropy, continued from the converged state, 2 runs (16 atoms, 30 k-points, spin-polarised): 68 s and 3.4 min (240-point k-mesh for the non-self-consistent bands) on 4 vCPUs (Intel Xeon).", "Together these used 20 vCPU-minutes."]}}